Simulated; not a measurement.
{"formula": "LiFeMo2O8", "space_group": "P-1", "property": "Bader charges", "method": {"name": "r²SCAN+U (U = 2.5 eV on Fe and 2.7 eV on Mo), with Bader's analysis of the density", "program": "our DFT code", "known_error": "In our tests on over 100 crystals, our DFT code's and VASP's mean charges of an element differed by 0.01 e in the median, and by about 0.3 e at most, in perchlorates, where our DFT code's match a calculation with all the electrons."}, "notes": ["Sites are numbered by element in the order of the structure's list, and are given only where an element's atoms differ by 0.05 e or more.", "A Bader charge is not an oxidation state: in a salt it's usually smaller, and in an alloy it also counts how the atoms share the space.", "Our own script averages the atoms' charges, and gives any maximum of the density on a bond between two like atoms of a non-metal or metalloid to those atoms.", "The remaining notes are on the crystal's structure and ground state.", "In our tests on oxides, the gap in r²SCAN with a U missed measured ones by 0.5 eV on average, and was about as often too wide as too narrow.", "r²SCAN+U can choose the wrong magnetic order, or give one to a crystal that really has none."], "structure": {"cell": {"a": 6.767, "b": 7.135, "c": 7.37, "alpha": 91.01, "beta": 110.18, "gamma": 105.06}, "sites": [["Li", "2i", 0.2259, 0.0505, 0.2522], ["Fe", "2i", 0.4021, 0.6015, 0.8172], ["Mo", "2i", 0.1774, 0.5349, 0.2828], ["Mo", "2i", 0.3329, 0.0772, 0.7852], ["O", "2i", 0.0938, 0.9854, 0.8278], ["O", "2i", 0.1113, 0.5492, 0.8479], ["O", "2i", 0.235, 0.542, 0.5361], ["O", "2i", 0.2562, 0.0778, 0.5383], ["O", "2i", 0.2814, 0.7729, 0.2401], ["O", "2i", 0.3121, 0.3689, 0.2288], ["O", "2i", 0.4247, 0.3397, 0.8886], ["O", "2i", 0.4827, 0.8885, 0.8448]], "relaxed_in": "r²SCAN+U (U = 2.5 eV on Fe and 2.7 eV on Mo)", "starting_structure": "a measured one from the Crystallography Open Database"}, "values": {"mean_charges_e": {"Li": 0.92, "Fe": 2.02, "Mo": 2.8, "O": -1.07}, "charges_of_unlike_sites_e": {"O1": -0.96, "O2": -1.08, "O3": -1.07, "O4": -0.94, "O5": -1.03, "O6": -1.1, "O7": -1.17, "O8": -1.2}, "mean_basin_volumes_Å3": {"Li": 3.4, "Fe": 7.5, "Mo": 10.4, "O": 16.0}}, "ground_state": {"method": "r²SCAN+U", "program": "our DFT code", "energy_above_hull_meV_per_atom": 0, "magnetic_order": "antiferromagnetic"}, "run_times": {"this_property": ["Our DFT code, r²SCAN+U single point with Bader charges (48 atoms, 70 k-points, spin-polarised): 3.9 min on 16 vCPUs (AMD EPYC)."]}}